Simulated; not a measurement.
{"formula": "BSeCl", "space_group": "C2/m", "property": "refractive index and optical absorption", "method": {"name": "r²SCAN+rVV10 by independent particles, moved to HSE06's gap, without excitons, local fields, phonons or spin–orbit coupling", "program": "dft", "known_error": "In our tests on 54 crystals with direct gaps over 1.2 eV, it missed the refractive index measured below the gap by 3% on average, while Abbe numbers were about a quarter too high, and absorption near the edge was often only half the measured."}, "notes": ["Local fields would lower the index and the absorption most for light polarised perpendicular to its chains.", "The onsets share the error of HSE06's gap. In our tests on 150 semiconductors to which it gave 1 to 4 eV, HSE06 missed the measured gap by 0.3 eV on average, and was up to about 1 eV too narrow in ionic ones.", "Coordinates of k are in the reciprocal axes of the conventional cell.", "The remaining notes are on the crystal's structure and ground state.", "The gap in r²SCAN+rVV10 is typically 20 to 30% too narrow, by our tests."], "caution": "The crystal's structure or ground state is in some doubt; see the notes after the results.", "values": {"refractive_index_at_long_wavelengths": 2.07, "electronic_permittivity": 4.28, "refractive_index_at_589_nm": 2.22, "refractive_index_at_589_nm_by_polarisation": {"nearly perpendicular to the ab plane": 1.82, "at 7° from a": 2.11, "along b": 2.64}, "birefringence_at_long_wavelengths": 0.603, "birefringence_at_589_nm": 0.819, "abbe_number": 6.9, "onset_of_direct_absorption_at_1_per_μm_eV": 2.98, "onset_above_band_gap_eV": 0.09, "onset_of_direct_absorption_at_10_per_μm_eV": 2.99, "direct_absorption_at_589_nm_per_μm": 0, "efficiency_of_an_ideal_solar_cell_0.5_μm_thick_by_direct_absorption_percent": 4.7}, "structure": {"cell": {"a": 13.092, "b": 3.207, "c": 7.407, "beta": 112.9}, "sites": [["B", "4i", 0.1418, 0, 0.2414], ["Se", "4i", 0.2763, 0, 0.779], ["Cl", "4i", -0.0167, 0, 0.7312]], "relaxed_in": "r²SCAN+rVV10", "starting_structure": "a calculated one from the Alexandria database"}, "ground_state": {"method": "r²SCAN+rVV10", "program": "dft", "energy_above_hull_meV_per_atom": 58, "magnetic_order": "none"}, "notes_on_the_results": {"notes": ["Every transition is moved up by 0.53 eV, which makes the least direct gap 2.98 eV, as in HSE06. The band gap in HSE06 is 2.89 eV, and without phonons nothing is absorbed between the two.", "The transition across r²SCAN+rVV10's least direct gap, at a point near k = (0.92, 0.48, −0.48), is allowed: its Kane energy 2|p|²/m is 2.93 eV, as a mean over polarisations.", "Some polarisation reaches 1 per μm at 2.98 eV, and at 3.19 eV all of them do, a spread of 0.22 eV. The first polarisation lies along b and the last at 9° from a, 90° apart.", "Up to 10 eV, the mean ε₂, smoothed by 0.1 eV, has 6 peaks, of which the lowest in energy and the most prominent are 4.4 at 3.1 eV, 3.4 at 3.9 eV, 3.9 at 6.2 eV and 4.1 at 7.2 eV.", "Sunlight (AM1.5G) offers 2.5 mA/cm² above the band gap of 2.89 eV, of which a film 500 nm thick on a mirror, with no reflection at its front, absorbs 2.0 by direct transitions. With only the radiative loss of a perfect absorber with that gap, a film's efficiency would be 4.7%.", "The remaining notes are on the crystal's structure and ground state.", "The crystal's relaxation moved far from the starting structure.", "Another structure of this formula, one built by analogy with a form of GaSeCl, in space group Pnnm, whose strongest bonds, judged by their lengths, form layers, lies 56 meV per atom below the crystal."]}, "run_times": {"this_property": ["HSE06 single point with band energies (6 atoms, 60 k-points, bands at 6 k-points): 10 s on 16 vCPUs (Intel Xeon).", "r²SCAN+rVV10 single point with independent-particle optics (6 atoms, 108 k-points, 54 bands, k·p interpolation between the k-points): 29 s on 4 vCPUs (Intel Xeon).", "r²SCAN+rVV10 single point with independent-particle optics (6 atoms, 108 k-points, 1 k-point for the optics, 11 empty bands): 17 s on 4 vCPUs (Intel Xeon).", "Together these used 5.7 vCPU-minutes."]}}